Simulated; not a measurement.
{"material": "Si₀.₁₈₇₅Ge₀.₈₁₂₅/Si on Si(001)", "family": "junctions of silicon, germanium and tin", "design": {"substrate": "Si", "face": "001", "first": "Si0.1875Ge0.8125", "second": "Si"}, "junction": "Si₀.₁₈₇₅Ge₀.₈₁₂₅/Si on Si(001)", "substrate": "Si", "face": "001", "method": "VASP. Each layer is strained to the substrate's lattice and relaxed in r²SCAN+rVV10. Its band edges are HSE06's, plus the shift that spin–orbit coupling gives the valence edge in r²SCAN. A superlattice of the two, relaxed in r²SCAN, lines them up. An alloy's conduction edge is the centre of its lowest unfolded valley. Its valence edge comes from the centre of its cell's three top levels, split again by the standard three-band formula, with its parents' calculated splitting under this strain and the cell's own strength of spin–orbit coupling.", "check_against_measurements": {"summary": "Against 19 measured junctions on (001), the barrier for holes missed by 0.10 eV on average, which passed narrowly. Most were measured by only one laboratory each, 17 have pure silicon as one side, and only three differ in tin, by up to 10%. The four barriers for electrons all join silicon to alloys with at most 35% germanium, so those in germanium-rich or tin alloys are unchecked, as are junctions of germanium with its tin alloys, the (110) face and the gaps.", "properties": {"barrier for holes": {"bar": "met", "least_change_taken_as_resolved": "0.2 eV"}, "barrier for electrons": {"bar": "missed, with only four measured junctions against the six needed, though those were 0.05 eV off on average", "least_change_taken_as_resolved": "0.2 eV"}}}, "limits": "The atoms are at rest and the interfaces abrupt. Each layer is taken as coherent and uniform, whether or not it could be grown so. This method's gaps are mostly too small, by up to about 0.3 eV in cubic III–V compounds, 0.5 in cubic II–VI ones and 0.9 in ZnO, so it can close a narrow gap that is really open. Against the centre of the top levels in cells of 256 atoms, in r²SCAN without spin–orbit coupling, an alloy's valence edge was mostly within 0.04 eV, but up to 0.12 too low in alloys of very unlike anions, whose highest, partly localised level lay up to 0.18 above it. The small cell also mixes the valleys, so the conduction edge can lie 0.3 eV above the cell's lowest level, and is then uncertain by about 0.1.", "definition": "A barrier is the step in energy that a carrier meets in passing from the first layer into the second, as the mean of the superlattice's two interfaces. For electrons it is the second layer's conduction edge less the first's, and for holes the first layer's valence edge less the second's.", "barriers_eV": {"HSE06": {"electrons": -0.298, "holes": 0.783}, "HSE06 with spin–orbit coupling": {"electrons": -0.298, "holes": 0.85}}, "alignment_as_calculated": "of type II, with electrons in the second layer and holes in the first, whose edges lie 0.27 eV apart", "first_layer": {"material": "Si0.1875Ge0.8125", "cell": "one special quasirandom structure of 32 atoms", "unstrained_a_by_Vegards_law_A": 5.609, "mean_strain_in_plane_percent": -3.16, "strain_along_growth_axis_percent": 2.18, "mean_tensile_stress_in_plane_GPa": -5.2, "mean_bond_lengths_A": {"Ge–Ge": 2.41, "Si–Ge": 2.373, "Si–Si": 2.335}, "band_gap_eV": {"HSE06": 0.654, "HSE06 with spin–orbit coupling": 0.571}, "HSE06_valleys_above_conduction_edge_eV": {"Δ": [0.0, 0.0, 0.49], "X": [0.15, 0.15, 0.58], "L": [0.29, 0.31, 0.31, 0.3], "Γ": [1.08]}, "splitting_of_top_two_valence_bands_from_its_parents_under_this_strain_eV": 0.134, "small_cells_own_highest_level_above_the_valence_edge_eV": 0.002, "structure_before_relaxing": {"cell_A": [[7.682, 0.0, 0.0], [0.0, 7.682, 0.0], [0.0, 0.0, 11.561]], "symbols": ["Ge", "Ge", "Si", "Ge", "Si", "Ge", "Ge", "Ge", "Ge", "Ge", "Ge", "Ge", "Si", "Ge", "Ge", "Ge", "Ge", "Si", "Ge", "Ge", "Ge", "Ge", "Ge", "Ge", "Ge", "Ge", "Si", "Ge", "Ge", "Si", "Ge", "Ge"], "positions_A": [[0.0, 0.0, 0.723], [1.92, 0.0, 2.168], [1.92, 1.92, 3.613], [0.0, 1.92, 5.058], [0.0, 0.0, 6.503], [1.92, 0.0, 7.948], [1.92, 1.92, 9.394], [0.0, 1.92, 10.839], [0.0, 3.841, 0.723], [1.92, 3.841, 2.168], [1.92, 5.762, 3.613], [0.0, 5.762, 5.058], [0.0, 3.841, 6.503], [1.92, 3.841, 7.948], [1.92, 5.762, 9.394], [0.0, 5.762, 10.839], [3.841, 0.0, 0.723], [5.762, 0.0, 2.168], [5.762, 1.92, 3.613], [3.841, 1.92, 5.058], [3.841, 0.0, 6.503], [5.762, 0.0, 7.948], [5.762, 1.92, 9.394], [3.841, 1.92, 10.839], [3.841, 3.841, 0.723], [5.762, 3.841, 2.168], [5.762, 5.762, 3.613], [3.841, 5.762, 5.058], [3.841, 3.841, 6.503], [5.762, 3.841, 7.948], [5.762, 5.762, 9.394], [3.841, 5.762, 10.839]]}, "structure_after_relaxing": {"cell_A": [[7.682, 0.0, 0.0], [0.0, 7.682, 0.0], [0.0, 0.0, 11.462]], "symbols": ["Ge", "Ge", "Si", "Ge", "Si", "Ge", "Ge", "Ge", "Ge", "Ge", "Ge", "Ge", "Si", "Ge", "Ge", "Ge", "Ge", "Si", "Ge", "Ge", "Ge", "Ge", "Ge", "Ge", "Ge", "Ge", "Si", "Ge", "Ge", "Si", "Ge", "Ge"], "positions_A": [[-0.03, -0.001, 0.745], [1.916, 0.026, 2.178], [1.909, 1.925, 3.601], [0.017, 1.922, 5.039], [-0.002, 0.0, 6.434], [1.893, -0.004, 7.85], [1.914, 1.916, 9.308], [-0.012, 1.918, 10.751], [-0.0, 3.841, 0.726], [1.915, 3.814, 2.177], [1.911, 5.757, 3.601], [-0.035, 5.761, 5.039], [-0.028, 3.841, 6.452], [1.895, 3.845, 7.852], [1.914, 5.766, 9.307], [-0.004, 5.763, 10.75], [3.872, -0.001, 0.748], [5.767, -0.025, 2.178], [5.771, 1.895, 3.572], [3.822, 1.922, 4.99], [3.841, 0.001, 6.434], [5.788, 0.004, 7.852], [5.768, 1.946, 9.279], [3.854, 1.918, 10.742], [3.841, 3.841, 0.728], [5.766, 3.867, 2.177], [5.772, 5.786, 3.574], [3.876, 5.761, 4.991], [3.872, 3.841, 6.451], [5.787, 3.837, 7.853], [5.768, 5.736, 9.278], [3.845, 5.763, 10.741]]}}, "second_layer": {"material": "Si", "cell": "four atoms", "unstrained_a_by_Vegards_law_A": 5.432, "mean_strain_in_plane_percent": 0.0, "strain_along_growth_axis_percent": 0.0, "mean_tensile_stress_in_plane_GPa": 0.0, "mean_bond_lengths_A": {"Si–Si": 2.352}, "band_gap_eV": {"HSE06": 1.138, "HSE06 with spin–orbit coupling": 1.123}, "HSE06_valleys_above_conduction_edge_eV": {"Δ": [-0.0, -0.0, 0.0], "X": [0.15, 0.15, 0.15], "L": [1.1, 1.1, 1.1, 1.1], "Γ": [2.18]}, "r2SCAN_splitting_of_top_two_valence_bands_eV": 0.0, "structure_before_relaxing": {"cell_A": [[3.841, 0.0, 0.0], [0.0, 3.841, 0.0], [0.0, 0.0, 5.432]], "symbols": ["Si", "Si", "Si", "Si"], "positions_A": [[0.0, 0.0, 0.679], [1.92, 0.0, 2.037], [1.92, 1.92, 3.395], [0.0, 1.92, 4.753]]}, "structure_after_relaxing": {"cell_A": [[3.841, 0.0, 0.0], [0.0, 3.841, 0.0], [0.0, 0.0, 5.432]], "symbols": ["Si", "Si", "Si", "Si"], "positions_A": [[0.0, 0.0, 0.679], [1.92, 0.0, 2.037], [1.92, 1.92, 3.395], [0.0, 1.92, 4.753]]}}, "superlattice_before_relaxing": {"cell_A": [[7.682, 0.0, 0.0], [0.0, 7.682, 0.0], [0.0, 0.0, 33.489]], "symbols": ["Ge", "Ge", "Si", "Ge", "Si", "Ge", "Ge", "Ge", "Ge", "Ge", "Ge", "Ge", "Si", "Ge", "Ge", "Ge", "Ge", "Si", "Ge", "Ge", "Ge", "Ge", "Ge", "Ge", "Ge", "Ge", "Si", "Ge", "Ge", "Si", "Ge", "Ge", "Ge", "Ge", "Si", "Ge", "Ge", "Ge", "Ge", "Ge", "Ge", "Si", "Ge", "Ge", "Ge", "Ge", "Si", "Ge", "Si", "Si", "Si", "Si", "Si", "Si", "Si", "Si", "Si", "Si", "Si", "Si", "Si", "Si", "Si", "Si", "Si", "Si", "Si", "Si", "Si", "Si", "Si", "Si", "Si", "Si", "Si", "Si", "Si", "Si", "Si", "Si", "Si", "Si", "Si", "Si", "Si", "Si", "Si", "Si", "Si", "Si", "Si", "Si", "Si", "Si", "Si", "Si"], "positions_A": [[7.652, 7.681, 0.745], [1.916, 0.026, 2.178], [1.909, 1.925, 3.601], [0.017, 1.922, 5.039], [7.68, 0.0, 6.434], [1.893, 7.678, 7.85], [1.914, 1.916, 9.308], [7.67, 1.918, 10.751], [7.682, 3.841, 0.726], [1.915, 3.814, 2.177], [1.911, 5.757, 3.601], [7.647, 5.761, 5.039], [7.654, 3.841, 6.452], [1.895, 3.845, 7.852], [1.914, 5.766, 9.307], [7.678, 5.763, 10.75], [3.872, 7.681, 0.748], [5.767, 7.657, 2.178], [5.771, 1.895, 3.572], [3.822, 1.922, 4.99], [3.841, 0.001, 6.434], [5.788, 0.004, 7.852], [5.768, 1.946, 9.279], [3.854, 1.918, 10.742], [3.841, 3.841, 0.728], [5.766, 3.867, 2.177], [5.772, 5.786, 3.574], [3.876, 5.761, 4.991], [3.872, 3.841, 6.451], [5.787, 3.837, 7.853], [5.768, 5.736, 9.278], [3.845, 5.763, 10.741], [7.652, 7.681, 12.207], [1.916, 0.026, 13.641], [1.909, 1.925, 15.063], [0.017, 1.922, 16.501], [7.682, 3.841, 12.188], [1.915, 3.814, 13.64], [1.911, 5.757, 15.063], [7.647, 5.761, 16.501], [3.872, 7.681, 12.21], [5.767, 7.657, 13.64], [5.771, 1.895, 15.035], [3.822, 1.922, 16.453], [3.841, 3.841, 12.19], [5.766, 3.867, 13.639], [5.772, 5.786, 15.036], [3.876, 5.761, 16.453], [0.0, 0.0, 17.872], [1.92, 0.0, 19.23], [1.92, 1.92, 20.588], [0.0, 1.92, 21.946], [0.0, 0.0, 23.304], [1.92, 0.0, 24.662], [1.92, 1.92, 26.02], [0.0, 1.92, 27.378], [0.0, 0.0, 28.736], [1.92, 0.0, 30.094], [1.92, 1.92, 31.452], [0.0, 1.92, 32.81], [0.0, 3.841, 17.872], [1.92, 3.841, 19.23], [1.92, 5.762, 20.588], [0.0, 5.762, 21.946], [0.0, 3.841, 23.304], [1.92, 3.841, 24.662], [1.92, 5.762, 26.02], [0.0, 5.762, 27.378], [0.0, 3.841, 28.736], [1.92, 3.841, 30.094], [1.92, 5.762, 31.452], [0.0, 5.762, 32.81], [3.841, 0.0, 17.872], [5.762, 0.0, 19.23], [5.762, 1.92, 20.588], [3.841, 1.92, 21.946], [3.841, 0.0, 23.304], [5.762, 0.0, 24.662], [5.762, 1.92, 26.02], [3.841, 1.92, 27.378], [3.841, 0.0, 28.736], [5.762, 0.0, 30.094], [5.762, 1.92, 31.452], [3.841, 1.92, 32.81], [3.841, 3.841, 17.872], [5.762, 3.841, 19.23], [5.762, 5.762, 20.588], [3.841, 5.762, 21.946], [3.841, 3.841, 23.304], [5.762, 3.841, 24.662], [5.762, 5.762, 26.02], [3.841, 5.762, 27.378], [3.841, 3.841, 28.736], [5.762, 3.841, 30.094], [5.762, 5.762, 31.452], [3.841, 5.762, 32.81]]}, "superlattice_after_relaxing": {"cell_A": [[7.682, 0.0, 0.0], [0.0, 7.682, 0.0], [0.0, 0.0, 33.489]], "symbols": ["Ge", "Ge", "Si", "Ge", "Si", "Ge", "Ge", "Ge", "Ge", "Ge", "Ge", "Ge", "Si", "Ge", "Ge", "Ge", "Ge", "Si", "Ge", "Ge", "Ge", "Ge", "Ge", "Ge", "Ge", "Ge", "Si", "Ge", "Ge", "Si", "Ge", "Ge", "Ge", "Ge", "Si", "Ge", "Ge", "Ge", "Ge", "Ge", "Ge", "Si", "Ge", "Ge", "Ge", "Ge", "Si", "Ge", "Si", "Si", "Si", "Si", "Si", "Si", "Si", "Si", "Si", "Si", "Si", "Si", "Si", "Si", "Si", "Si", "Si", "Si", "Si", "Si", "Si", "Si", "Si", "Si", "Si", "Si", "Si", "Si", "Si", "Si", "Si", "Si", "Si", "Si", "Si", "Si", "Si", "Si", "Si", "Si", "Si", "Si", "Si", "Si", "Si", "Si", "Si", "Si"], "positions_A": [[7.657, 7.681, 0.723], [1.913, 0.026, 2.173], [1.907, 1.926, 3.59], [0.016, 1.923, 5.03], [7.68, 0.001, 6.425], [1.892, 7.678, 7.844], [1.914, 1.916, 9.305], [7.669, 1.919, 10.753], [7.681, 3.84, 0.694], [1.912, 3.814, 2.161], [1.908, 5.756, 3.591], [7.645, 5.76, 5.03], [7.653, 3.841, 6.445], [1.894, 3.845, 7.847], [1.913, 5.766, 9.304], [7.677, 5.762, 10.752], [3.866, 7.681, 0.737], [5.769, 7.657, 2.161], [5.772, 1.895, 3.558], [3.822, 1.924, 4.978], [3.841, 0.001, 6.423], [5.788, 0.004, 7.845], [5.771, 1.947, 9.274], [3.856, 1.918, 10.737], [3.84, 3.84, 0.708], [5.769, 3.868, 2.159], [5.774, 5.786, 3.559], [3.877, 5.76, 4.978], [3.873, 3.841, 6.444], [5.788, 3.837, 7.847], [5.77, 5.735, 9.274], [3.847, 5.763, 10.737], [7.65, 7.681, 12.212], [1.922, 0.027, 13.637], [1.921, 1.917, 15.064], [0.022, 1.916, 16.488], [7.682, 3.841, 12.196], [1.922, 3.814, 13.647], [1.922, 5.765, 15.065], [7.651, 5.767, 16.488], [3.875, 7.681, 12.205], [5.762, 7.657, 13.645], [5.761, 1.894, 15.042], [3.82, 1.916, 16.485], [3.842, 3.841, 12.188], [5.761, 3.868, 13.646], [5.762, 5.787, 15.044], [3.874, 5.768, 16.486], [-0.001, 0.001, 17.896], [1.922, -0.005, 19.242], [1.921, 1.923, 20.59], [0.002, 1.921, 21.953], [0.0, 0.0, 23.309], [1.92, -0.0, 24.667], [1.92, 1.921, 26.024], [0.0, 1.921, 27.382], [-0.0, -0.0, 28.738], [1.921, 0.001, 30.093], [1.922, 1.913, 31.463], [-0.01, 1.913, 32.799], [-0.006, 3.842, 17.887], [1.922, 3.847, 19.231], [1.921, 5.76, 20.599], [-0.001, 5.761, 21.953], [0.0, 3.841, 23.31], [1.92, 3.841, 24.667], [1.92, 5.761, 26.024], [0.001, 5.76, 27.382], [0.001, 3.841, 28.742], [1.921, 3.839, 30.104], [1.922, 5.768, 31.453], [0.002, 5.768, 32.799], [3.842, 0.001, 17.893], [5.76, 0.006, 19.244], [5.761, 1.921, 20.603], [3.838, 1.921, 21.953], [3.84, 0.0, 23.31], [5.762, 0.0, 24.667], [5.762, 1.921, 26.024], [3.84, 1.921, 27.381], [3.841, -0.0, 28.736], [5.76, -0.002, 30.093], [5.759, 1.919, 31.446], [3.85, 1.913, 32.809], [3.847, 3.842, 17.883], [5.76, 3.836, 19.243], [5.761, 5.762, 20.594], [3.842, 5.761, 21.953], [3.84, 3.841, 23.311], [5.762, 3.841, 24.667], [5.762, 5.761, 26.024], [3.84, 5.76, 27.381], [3.839, 3.841, 28.74], [5.76, 3.842, 30.095], [5.759, 5.762, 31.455], [3.839, 5.768, 32.808]]}, "run_times": ["r²SCAN+rVV10 relaxation of a strained layer in VASP, 2 runs (4 to 32 atoms): 43 to 2,044 s each on 16 vCPUs (AMD EPYC).", "r²SCAN and HSE06 levels of a strained layer in VASP, 2 runs (4 to 32 atoms): 32 to 4,023 s each on 16 vCPUs (AMD EPYC, Intel Xeon).", "r²SCAN levels of a strained layer, without and with spin–orbit coupling, in VASP, 2 runs (4 to 32 atoms): 29 to 512 s each on 16 vCPUs (AMD EPYC, Intel Xeon).", "r²SCAN relaxation of the superlattice in VASP (96 atoms): 2,482 s on 60 vCPUs (AMD EPYC)."]}